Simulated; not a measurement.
{"formula": "V2IBr3", "space_group": "C2/m", "property": "effective masses", "method": {"name": "r²SCAN+U+rVV10 without spin–orbit coupling or phonons, as the bare bands' conductivity masses, averaged over each edge's carriers at 300 K", "program": "The DFT code and BoltzTraP2 26.3.1"}, "notes": ["The layers lie in the bc plane.", "A carrier's mass is the harmonic mean over directions.", "The distance to the next band is the least at one k-point, among the states within 0.1 eV of the edge.", "The moments are held in their order, which a real crystal may have lost at 300 K. Another order, even of nearly the same energy, can halve or double a heavy mass.", "These masses can depend strongly on the U, and with the same U two codes differed by a quarter in one of our tests. Real carriers in such a crystal may hop as small polarons, which are left out.", "Coordinates of k are in the reciprocal axes of the conventional cell.", "The remaining notes are on the crystal's structure and ground state.", "In our tests on five chlorides and bromides, the gap in r²SCAN with a U was up to 1.5 eV too narrow.", "r²SCAN+U+rVV10 can choose the wrong magnetic order, or give one to a crystal that really has none."], "caution": "Some of these results are doubtful; see the notes after them.", "structure": {"cell": {"a": 16.692, "b": 3.892, "c": 13.172, "beta": 128.52}, "sites": [["V", "4i", 0.248, 0, 0.1227], ["V", "4i", 0.2507, 0, 0.6225], ["I", "4i", 0.1173, 0, 0.1906], ["Br", "4i", 0.1398, 0, 0.7053], ["Br", "4i", 0.3644, 0, 0.544], ["Br", "4i", 0.3632, 0, 0.0497]], "relaxed_in": "r²SCAN+U+rVV10 (U = 1 eV on V)", "starting_structure": "a guess, made by putting other elements into another crystal's structure, and relaxing or resizing it with learned potentials"}, "values": {"electron_mass_mₑ": 2.4, "electron_masses_by_direction_mₑ": {"along b": 1.4, "at 2° from c": 2.2, "at 2° from the normal to the bc plane": 16}, "electron_mass_within_layers_mₑ": 1.7, "electron_density_of_states_mass_mₑ": 4.7, "effective_density_of_conduction_states_at_300_K_per_cm3": 2.5e+20, "conduction_bottom_at": "near k = (1, 0.21, −0.5)", "distance_to_the_next_conduction_band_of_its_spin_eV": 0.03, "hole_mass_mₑ": 5.8, "hole_masses_by_direction_mₑ": {"along b": 3.3, "at 2° from c": 5.1, "at 2° from the normal to the bc plane": 41}, "hole_mass_within_layers_mₑ": 4.0, "hole_density_of_states_mass_mₑ": 5.9, "effective_density_of_valence_states_at_300_K_per_cm3": 3.6e+20, "valence_top_at": "Γ", "distance_to_the_next_valence_band_of_its_spin_eV": 0.03}, "ground_state": {"method": "r²SCAN+U+rVV10", "program": "dft", "energy_above_hull_meV_per_atom": 14, "magnetic_order": "antiferromagnetic"}, "notes_on_the_results": {"on_the_method": {"known_error": "We have no test on magnets or on bands as narrow as its holes', whose masses depend strongly on the functional and the U, and whose real carriers often hop as small polarons."}}, "run_times": {"this_property": ["r²SCAN+U+rVV10 single point with band energies, 6 runs (12 atoms, 120 k-points, spin-polarised): from 27 s (bands at 1 k-point) to 2.5 min (bands at 320 k-points) on 16 vCPUs (Intel Xeon), summing to 8.0 min.", "BoltzTraP2, band interpolation and Boltzmann transport (12 atoms, 20 bands, 343 irreducible k-points): 8 s on 4 vCPUs (Intel Xeon).", "Together these used 2.1 vCPU-hours."]}}